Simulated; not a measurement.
{"material": "P2₁3 CoSi(100) on R-3m Sb(0001)", "family": "joints between two conductors", "design": {"substrate": "Sb", "film": "CoSi", "fit": 1}, "method": "One abrupt interface between two stoichiometric slabs in vacuum, at 0 K, with the film strained to the substrate. Indices are on the axes of each space group's standard setting. Each crystal was relaxed beforehand in r²SCAN+rVV10 in VASP. The learned potential PET-MAD ranked its faces and endings, and with D3 chose the arrangement, and but for magnetic metals and some other magnets set the film's thinning and inner displacements and each slab's far face, which DFT holds as they are. r²SCAN+rVV10 in our DFT code (PAW, 480 eV, dipole correction) relaxed up to 6 Å on each side of the interface, and the same atoms of each slab alone, for up to three pairs of endings. The values are those of the pair with the highest work of separation less the cost of its two cuts, which is the potential's less what the bare slabs gain in DFT.", "check_against_measurements": {"summary": "The works were compared with published values for 30 pairs. The 6 pairs of solid elements, whose values rest on estimated surface energies, were 0.27 J/m² off (root mean square), but the 24 of a metal on a carbide, nitride or boride, mostly measured as liquid drops and then raised by 28% (the median by which the solid metals' calculated surface energies exceed their liquids' measured surface tensions), were 1.3 J/m² too high on average, and their differences hardly beat predicting none (1.15 against 1.26 J/m²). The work functions of 41 faces, nearly all of elements, were 0.31 eV off, and 0.11 eV too low on average. Works between other compounds, and the distance, are unchecked. About a fifth of the library was added after this comparison: most of its magnets, ordered alloys and semimetals, every crystal of over 24 atoms, and those with Pr, Nd or a noble gas.", "properties": {"work of separation": {"bar": "missed, with an error in a change of 1.18 J/m², against a bar of 0.45 and 1.44 for predicting no change", "least_change_taken_as_resolved": "1.45 J/m²"}, "contact potential": {"bar": "missed, with an error in a change of 0.41 eV, against a bar of 0.30 and 0.82 for predicting no change", "least_change_taken_as_resolved": "0.45 eV"}}}, "warnings": ["Nothing tests how far the two crystals would react in time, or whether this interface could be grown. Other faces, endings or oxygen contents can give very different values."], "caution": "Some of these results are doubtful; see the notes after them.", "substrate": {"formula": "Sb", "space_group": "R-3m", "lattice_lengths_A": [4.33, 4.33, 11.337], "face": "(0001)", "cells_in_the_ending": 1, "outer_planes_before_relaxing": "Sb, Sb at 1.5 Å", "bare_work_function_eV": 4.26}, "film": {"formula": "CoSi", "space_group": "P2_13", "lattice_lengths_A": [4.376, 4.376, 4.376], "face": "(100)", "cells_in_the_ending": 1, "outer_planes_before_relaxing": "CoSi, CoSi at 0.9 Å, CoSi at 2.2 Å", "on_the_relaxed_bare_face": "each element's outermost atom lies at a depth of 0.0 Å for Si and 0.0 Å for Co", "note": "The lattice lengths are the unstrained crystal's, and the bare levels the strained film's.", "bare_work_function_eV": 4.65}, "fit": "5 cells of CoSi(100) on 6 of Sb(0001), with [010] along [1-210], in 97.4 Å² and 168 atoms; the film is strained by +2.8% and −1.1% in the plane and −0.4% along its normal", "values": {"work_of_separation_J_per_m2": 1.22, "shortest_distance_across_A": 2.45, "contact_potential_eV": 0.39}, "standard_errors": {}, "definitions": {"work_of_separation_J_per_m2": "The energy to part the interface into two relaxed slabs, with the film still strained.", "shortest_distance_across_A": "The shortest distance between an atom of the substrate and one of the film.", "contact_potential_eV": "The film's work function less the substrate's, on the bare faces that join."}, "search": ["the learned potential PET-MAD, with D3's dispersion, relaxed 32 placings, and has a work of separation of 1.35 J/m² for this one", "Sb ends, before relaxing and in one cell of its face, in Sb, Sb at 1.5 Å", "CoSi ends, before relaxing and in one cell of its face, in CoSi, CoSi at 0.9 Å, CoSi at 2.2 Å", "CoSi is chiral, and the search may have laid it in either hand"], "other_endings": [], "bonding": "shortest distance across 2.45 Å (Co–Sb, the film's atom first); contacts within 1.17 times their covalent radii and 0.7 Å of both atoms' shortest: Co–Sb 7.2 per nm² at 2.45–2.63 Å, Si–Sb 2.1 per nm² at 2.78–2.81 Å", "structure": {"cell_A": [[4.33, 0.0, 0.0], [0.0, 22.498, 0.0], [0.0, 0.0, 40.32]], "symbols": "Sb Sb Sb Sb Sb Sb Sb Sb Sb Sb Sb Sb Sb Sb Sb Sb Sb Sb Sb Sb Sb Sb Sb Sb Sb Sb Sb Sb Sb Sb Sb Sb Sb Sb Sb Sb Sb Sb Sb Sb Sb Sb Sb Sb Sb Sb Sb Sb Co Si Si Co Co Si Si Co Co Si Si Co Co Si Si Co Co Si Si Co Co Si Si Co Co Si Si Co Co Si Si Co Co Si Si Co Co Si Si Co Co Si Si Co Co Si Si Co Co Si Si Co Co Si Si Co Co Si Si Co Co Si Si Co Co Si Si Co Co Si Si Co Co Si Si Co Co Si Si Co Co Si Si Co Co Si Si Co Co Si Si Co Co Si Si Co Co Si Si Co Co Si Si Co Co Si Si Co Co Si Si Co Co Si Si Co Co Si Si Co", "substrate_atoms": 48, "positions_from_the_learned_potential_A": [[0.0, 0.01, 6.75], [2.17, 1.25, 8.25], [0.0, 2.5, 10.57], [2.16, 3.75, 12.06], [2.16, 1.25, 14.32], [4.32, 2.5, 15.83], [0.26, 22.09, 19.53], [2.42, 1.54, 20.28], [2.17, 3.75, 6.75], [0.0, 5.0, 8.25], [2.17, 6.25, 10.57], [4.33, 7.5, 12.06], [0.0, 5.0, 14.32], [2.2, 6.16, 15.91], [2.15, 3.89, 18.0], [4.29, 5.07, 19.55], [0.0, 7.5, 6.75], [2.17, 8.75, 8.25], [0.0, 10.0, 10.57], [2.16, 11.25, 12.06], [2.16, 8.75, 14.32], [4.32, 9.98, 15.85], [0.56, 7.62, 18.23], [2.86, 9.0, 19.69], [2.17, 11.25, 6.75], [0.0, 12.5, 8.25], [2.17, 13.75, 10.57], [4.33, 15.0, 12.06], [0.0, 12.5, 14.32], [2.14, 13.73, 15.81], [2.06, 11.42, 18.23], [4.16, 12.81, 19.62], [0.0, 15.0, 6.75], [2.17, 16.25, 8.25], [0.0, 17.5, 10.57], [2.16, 18.75, 12.06], [2.16, 16.25, 14.32], [4.31, 17.5, 15.79], [4.29, 15.05, 17.85], [2.11, 16.14, 19.43], [2.17, 18.75, 6.75], [0.0, 20.0, 8.25], [2.17, 21.25, 10.57], [4.33, 22.5, 12.06], [0.0, 20.0, 14.32], [2.16, 21.25, 15.85], [2.05, 18.59, 17.98], [4.21, 19.2, 19.79], [0.52, 15.87, 33.51], [2.7, 15.05, 33.57], [0.47, 13.62, 32.97], [2.67, 17.25, 32.72], [1.77, 14.94, 31.44], [3.97, 15.85, 31.44], [1.79, 17.27, 30.65], [3.92, 13.67, 30.56], [0.51, 15.91, 29.32], [2.63, 15.01, 29.28], [0.46, 13.6, 28.47], [2.67, 17.19, 28.42], [1.76, 14.94, 27.16], [3.97, 15.84, 27.11], [1.81, 17.26, 26.29], [3.93, 13.66, 26.26], [0.52, 15.91, 25.0], [2.65, 15.01, 24.92], [0.46, 13.59, 24.13], [2.69, 17.17, 24.08], [1.77, 14.93, 22.84], [3.98, 15.81, 22.58], [1.76, 17.25, 21.96], [3.9, 13.51, 21.97], [0.52, 11.37, 33.51], [2.7, 10.55, 33.57], [0.47, 9.12, 32.97], [2.67, 12.75, 32.72], [1.77, 10.44, 31.44], [3.97, 11.35, 31.44], [1.79, 12.77, 30.65], [3.92, 9.17, 30.56], [0.51, 11.41, 29.32], [2.63, 10.51, 29.28], [0.46, 9.1, 28.47], [2.67, 12.69, 28.42], [1.76, 10.44, 27.16], [3.97, 11.34, 27.11], [1.81, 12.76, 26.31], [3.92, 9.15, 26.27], [0.5, 11.41, 25.03], [2.63, 10.51, 24.95], [0.42, 9.1, 24.15], [2.69, 12.68, 24.14], [1.72, 10.46, 22.88], [3.93, 11.3, 22.66], [1.74, 12.71, 22.06], [3.8, 9.08, 22.01], [0.52, 6.87, 33.51], [2.7, 6.05, 33.57], [0.47, 4.62, 32.97], [2.67, 8.25, 32.72], [1.77, 5.94, 31.44], [3.97, 6.85, 31.44], [1.79, 8.27, 30.65], [3.92, 4.67, 30.56], [0.51, 6.91, 29.32], [2.63, 6.02, 29.28], [0.46, 4.6, 28.47], [2.67, 8.19, 28.42], [1.76, 5.94, 27.16], [3.97, 6.84, 27.11], [1.79, 8.26, 26.31], [3.93, 4.66, 26.25], [0.5, 6.91, 25.02], [2.63, 6.02, 24.94], [0.47, 4.61, 24.14], [2.64, 8.19, 24.13], [1.75, 5.99, 22.87], [3.93, 6.84, 22.64], [1.62, 8.23, 22.06], [3.93, 4.62, 21.96], [0.52, 2.37, 33.51], [2.7, 1.55, 33.57], [0.47, 0.12, 32.97], [2.67, 3.75, 32.72], [1.77, 1.44, 31.44], [3.97, 2.35, 31.44], [1.79, 3.77, 30.65], [3.92, 0.17, 30.56], [0.51, 2.41, 29.32], [2.63, 1.52, 29.28], [0.46, 0.1, 28.47], [2.67, 3.69, 28.42], [1.76, 1.44, 27.16], [3.97, 2.34, 27.11], [1.81, 3.76, 26.3], [3.92, 0.16, 26.25], [0.52, 2.41, 25.0], [2.64, 1.51, 24.93], [0.45, 0.1, 24.12], [2.69, 3.69, 24.1], [1.73, 1.47, 22.82], [3.99, 2.39, 22.67], [1.76, 3.82, 22.0], [3.84, 0.11, 21.96], [0.52, 20.36, 33.51], [2.7, 19.55, 33.57], [0.47, 18.12, 32.97], [2.67, 21.74, 32.72], [1.77, 19.44, 31.44], [3.97, 20.35, 31.44], [1.79, 21.76, 30.65], [3.92, 18.17, 30.56], [0.51, 20.41, 29.32], [2.63, 19.51, 29.28], [0.46, 18.1, 28.47], [2.67, 21.69, 28.42], [1.76, 19.44, 27.16], [3.97, 20.34, 27.11], [1.8, 21.76, 26.3], [3.93, 18.15, 26.25], [0.51, 20.41, 25.01], [2.64, 19.51, 24.94], [0.47, 18.08, 24.13], [2.66, 21.7, 24.12], [1.76, 19.47, 22.86], [3.95, 20.34, 22.71], [1.69, 21.68, 21.99], [3.93, 18.12, 21.99]], "relaxed_positions_A": [[0.0, 0.01, 6.75], [2.17, 1.25, 8.25], [0.0, 2.5, 10.57], [2.16, 3.75, 12.06], [2.16, 1.25, 14.32], [4.34, 2.51, 15.84], [0.24, 22.1, 19.5], [2.37, 1.47, 20.3], [2.17, 3.75, 6.75], [0.0, 5.0, 8.25], [2.17, 6.25, 10.57], [4.33, 7.5, 12.06], [0.0, 5.0, 14.32], [2.18, 6.18, 15.93], [2.16, 3.87, 18.04], [4.3, 5.06, 19.57], [0.0, 7.5, 6.75], [2.17, 8.75, 8.25], [0.0, 10.0, 10.57], [2.16, 11.25, 12.06], [2.16, 8.75, 14.32], [4.33, 9.98, 15.84], [0.57, 7.63, 18.27], [2.86, 9.02, 19.73], [2.17, 11.25, 6.75], [0.0, 12.5, 8.25], [2.17, 13.75, 10.57], [4.33, 15.0, 12.06], [0.0, 12.5, 14.32], [2.15, 13.75, 15.84], [2.03, 11.43, 18.25], [4.14, 12.82, 19.63], [0.0, 15.0, 6.75], [2.17, 16.25, 8.25], [0.0, 17.5, 10.57], [2.16, 18.75, 12.06], [2.16, 16.25, 14.32], [4.31, 17.49, 15.81], [4.31, 15.08, 17.89], [2.15, 16.19, 19.47], [2.17, 18.75, 6.75], [0.0, 20.0, 8.25], [2.17, 21.25, 10.57], [4.33, 22.5, 12.06], [0.0, 20.0, 14.32], [2.16, 21.26, 15.86], [2.06, 18.61, 17.99], [4.21, 19.22, 19.82], [0.53, 15.87, 33.56], [2.71, 15.05, 33.63], [0.48, 13.62, 33.03], [2.68, 17.25, 32.78], [1.78, 14.94, 31.5], [3.98, 15.85, 31.5], [1.81, 17.27, 30.71], [3.94, 13.67, 30.62], [0.52, 15.91, 29.38], [2.64, 15.02, 29.33], [0.47, 13.6, 28.53], [2.68, 17.2, 28.48], [1.78, 14.94, 27.22], [3.98, 15.85, 27.16], [1.83, 17.26, 26.35], [3.95, 13.66, 26.32], [0.53, 15.91, 25.03], [2.66, 15.01, 24.97], [0.47, 13.59, 24.18], [2.7, 17.19, 24.11], [1.78, 14.93, 22.88], [3.99, 15.81, 22.62], [1.76, 17.24, 22.02], [3.9, 13.49, 21.98], [0.53, 11.37, 33.56], [2.71, 10.55, 33.63], [0.48, 9.12, 33.03], [2.68, 12.75, 32.78], [1.78, 10.45, 31.5], [3.98, 11.35, 31.5], [1.81, 12.77, 30.71], [3.94, 9.17, 30.62], [0.52, 11.41, 29.38], [2.64, 10.52, 29.33], [0.47, 9.1, 28.53], [2.68, 12.7, 28.48], [1.78, 10.45, 27.22], [3.98, 11.35, 27.16], [1.82, 12.76, 26.36], [3.93, 9.15, 26.32], [0.51, 11.41, 25.05], [2.63, 10.51, 24.99], [0.42, 9.1, 24.21], [2.7, 12.7, 24.18], [1.73, 10.45, 22.91], [3.93, 11.29, 22.7], [1.75, 12.7, 22.13], [3.78, 9.06, 22.05], [0.53, 6.87, 33.56], [2.71, 6.05, 33.63], [0.48, 4.63, 33.03], [2.68, 8.25, 32.78], [1.78, 5.95, 31.5], [3.98, 6.85, 31.5], [1.81, 8.27, 30.71], [3.94, 4.67, 30.62], [0.52, 6.91, 29.38], [2.64, 6.02, 29.33], [0.47, 4.6, 28.53], [2.68, 8.2, 28.48], [1.78, 5.95, 27.22], [3.98, 6.85, 27.16], [1.8, 8.26, 26.37], [3.94, 4.65, 26.31], [0.5, 6.91, 25.04], [2.63, 6.02, 24.99], [0.47, 4.61, 24.18], [2.63, 8.2, 24.16], [1.75, 5.98, 22.9], [3.93, 6.82, 22.69], [1.6, 8.22, 22.11], [3.92, 4.6, 21.98], [0.53, 2.37, 33.56], [2.71, 1.55, 33.63], [0.48, 0.13, 33.03], [2.68, 3.75, 32.78], [1.78, 1.45, 31.5], [3.98, 2.35, 31.5], [1.81, 3.77, 30.71], [3.94, 0.17, 30.62], [0.52, 2.41, 29.38], [2.64, 1.52, 29.33], [0.47, 0.1, 28.53], [2.68, 3.7, 28.48], [1.78, 1.45, 27.22], [3.98, 2.35, 27.16], [1.82, 3.76, 26.36], [3.94, 0.16, 26.3], [0.53, 2.42, 25.04], [2.65, 1.51, 24.98], [0.45, 0.1, 24.16], [2.69, 3.7, 24.13], [1.74, 1.47, 22.85], [4.0, 2.38, 22.73], [1.76, 3.8, 22.05], [3.84, 0.12, 21.98], [0.53, 20.37, 33.56], [2.71, 19.55, 33.63], [0.48, 18.12, 33.03], [2.68, 21.75, 32.78], [1.78, 19.44, 31.5], [3.98, 20.35, 31.5], [1.81, 21.77, 30.71], [3.94, 18.17, 30.62], [0.52, 20.41, 29.38], [2.64, 19.52, 29.33], [0.47, 18.1, 28.53], [2.68, 21.7, 28.48], [1.78, 19.44, 27.22], [3.98, 20.35, 27.16], [1.82, 21.76, 26.36], [3.95, 18.15, 26.3], [0.52, 20.41, 25.05], [2.65, 19.51, 24.99], [0.48, 18.08, 24.17], [2.67, 21.71, 24.15], [1.77, 19.47, 22.9], [3.96, 20.33, 22.75], [1.7, 21.68, 22.06], [3.93, 18.12, 22.0]], "largest_force_eV_per_A": 0.017}, "notes_on_the_results": {"warnings": ["Sb has few states at its Fermi level, which its faces, strain or doping can therefore move, and it's calculated without spin–orbit coupling.", "The joined cell has rearranged, moving an atom of Sb in Sb by 1.5 Å, and another search could end elsewhere."]}, "run_times": ["structure search with the learned potential PET-MAD and D3 (168 atoms): 212 s on 16 vCPUs (AMD EPYC).", "r²SCAN+rVV10 relaxation of a slab in our DFT code, 3 runs (48 to 168 atoms): 67 to 1,437 s each on 16 vCPUs (Intel Xeon).", "r²SCAN+rVV10 single point of a slab in our DFT code, 2 runs (120 to 168 atoms): 225 to 899 s each on 60 vCPUs (AMD EPYC, Intel Xeon).", "r²SCAN+rVV10 single point of a slab in our DFT code (48 atoms): 291 s on 16 vCPUs (Intel Xeon)."]}